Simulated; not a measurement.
{"formula": "ScMnRhPd", "space_group": "F-43m", "property": "magnetic ground state among collinear orders", "method": {"name": "r²SCAN", "program": "dft", "known_error": "On metals of V to Ni other than oxides and halides in our tests, it told rightly whether a magnet has a net moment or is an antiferromagnet in 82 of 96, made strong magnets' net moments 14% too large on average, and gave moments to 13 of 22 that have no magnetic order. Its competing phases and elements may have used any of our builds. Put on one zero, their energies agreed within 0.13 meV per atom in nine of ten, but about one magnetic run in fifty ended in another state."}, "notes": ["The moments are spins alone, and a site's is that within a sphere whose radius is about 0.4 of its atom's shortest bond.", "Moments that are too large can reverse the polarisation's sign, as they do in iron.", "In our tests r²SCAN made most magnetic metals' net moments too large, a few by over half. A weak moment can be several times too large, and even a large one may not be real."], "caution": "Some of these results are doubtful; see the notes after them.", "structure": {"cell": {"a": 6.317}, "sites": [["Sc", "4a", 0, 0, 0], ["Mn", "4b", 0.5, 0.5, 0.5], ["Rh", "4c", 0.25, 0.25, 0.25], ["Pd", "4d", 0.75, 0.75, 0.75]], "relaxed_in": "r²SCAN", "starting_structure": "a calculated one from the Alexandria database"}, "values": {"magnetic_order": "ferromagnetic", "kind_of_order_is_decided_in_this_method": true, "net_moment_μB_per_formula_unit": 4.61, "magnetisation_T": 0.85, "site_moments_μB": {"Sc": -0.05, "Mn": 4.14, "Rh": 0.36, "Pd": 0.17}, "spin_polarisation_at_fermi_level_percent": -31, "list_of_orders": [{"order": "parallel spins", "energy_meV_per_magnetic_atom": 0}, {"order": "spins opposed in 1/3 of the Mn–Mn pairs at 4.47 Å and 1/3 at 6.32 Å", "energy_meV_per_magnetic_atom": 25}, {"order": "spins opposed in 2/3 of the Mn–Mn pairs at 4.47 Å and none at 6.32 Å", "energy_meV_per_magnetic_atom": 29}, {"order": "spins opposed in 2/3 of the Mn–Mn pairs at 4.47 Å and 1/3 at 6.32 Å", "energy_meV_per_magnetic_atom": 36}]}, "ground_state": {"method": "r²SCAN", "program": "dft", "energy_above_hull_meV_per_atom": 53}, "notes_on_the_results": {"notes": ["By their coarse meshes of k-points, the list's energies can be several meV off.", "The polarisation is averaged over about 0.1 eV, and is negative since it favours the minority spin.", "This is the lowest state found from six collinear starts. The list's distances and energies, per Mn, are from rougher runs with fewer k-points, on the structure relaxed from parallel spins. With the two compared states relaxed and with the full k-points, the best other state of short period (spins opposed in 2/3 of the pairs at 4.47 Å and none at 6.32 Å) lies 27 meV per Mn higher. An order that turns over less often, as with two layers up and two down, or unevenly, as with one spin in four, lies closer to parallel spins, at +25 meV per Mn in the rougher runs, but isn't counted as the best other state. The list leaves out further states, from +48 up."]}}